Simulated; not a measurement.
{"formula": "AgMo2O2(PO4)(P2O7)", "space_group": "P2_1/c", "property": "magnetic ordering temperature, exchange couplings and magnons", "method": {"name": "r²SCAN+U (U = 2.7 eV on Mo) fit to collinear orders' energies, with a classical Monte Carlo", "program": "The DFT code and UppASD 6.0.2", "known_error": "On oxides and fluorides with a U it was mostly too low, and came within a quarter of the measured ordering temperature for 7 of 9 in our first test but only 1 of 11 in a second, where it gave 0.1 to 2 times the measured one, and it was far too high for a ferromagnetic iodide."}, "notes": ["The couplings are from the energies of collinear orders, with the relaxed crystal held. 24 runs were made, in cells of up to 152 atoms. The k-meshes have 6 to 12 points.", "The Curie–Weiss temperature is much rougher than an ordering temperature, and can have the wrong sign where couplings compete.", "A coupling's neighbours are the number of such pairs that an atom of its first site has, on average.", "With the same couplings, quantum spins S would have mean-field and Curie–Weiss temperatures (S + 1)/S times as large as these classical ones.", "With a U the couplings and magnons may still be too strong. Classical spins order too low, which can hide that in the temperature.", "An element's sites are numbered as they come in the structure.", "The remaining notes are on the crystal's structure and ground state.", "The gap in r²SCAN+U may be too narrow, but a U on Mo or W can also open a gap in a crystal that is really a metal.", "r²SCAN+U can choose the wrong magnetic order, or give one to a crystal that really has none.", "A U can give moments to a compound with one d electron that really has none, as it does the metal SrVO₃, and VO₂, whose ions really pair."], "structure": {"cell": {"a": 6.398, "b": 22.348, "c": 8.688, "beta": 126.24}, "sites": [["Ag", "4e", 0.0406, 0.1303, 0.2008], ["Mo", "4e", 0.255, 0.7091, 0.0376], ["Mo", "4e", 0.4464, 0.0635, 0.7201], ["P", "4e", 0.0209, 0.0993, 0.799], ["P", "4e", 0.3557, 0.2041, 0.5863], ["P", "4e", 0.4674, 0.5831, 0.3462], ["O", "4e", 0.0608, 0.21, 0.4599], ["O", "4e", 0.0596, 0.6602, 0.7935], ["O", "4e", 0.1341, 0.0581, 0.7264], ["O", "4e", 0.1861, 0.5666, 0.7002], ["O", "4e", 0.1925, 0.7224, 0.4424], ["O", "4e", 0.2464, 0.1132, 0.0192], ["O", "4e", 0.2799, 0.06, 0.4826], ["O", "4e", 0.3159, 0.6243, 0.1774], ["O", "4e", 0.3635, 0.5783, 0.4642], ["O", "4e", 0.4204, 0.1894, 0.4438], ["O", "4e", 0.445, 0.1534, 0.7317], ["O", "4e", 0.484, 0.0231, 0.2092], ["O", "4e", 0.4932, 0.2381, 0.1903]], "relaxed_in": "r²SCAN+U (U = 2.7 eV on Mo)", "starting_structure": "a measured one from the Crystallography Open Database"}, "values": {"curie_temperature_K": 5.3, "mean_field_temperature_K": 19, "curie_weiss_temperature_K": -20, "model_keeps_the_order": true, "magnon_bandwidth_meV": 9.4, "mean_spins_with_what_they_induce_μB": {"Mo1": 1.0, "Mo2": 1.0}, "chief_couplings": [{"pair": "Mo1–Mo1", "distance_Å": 4.71, "neighbours": 2, "spins": "parallel", "J_meV": 0.19}, {"pair": "Mo1–Mo1", "distance_Å": 5.5, "neighbours": 2, "spins": "parallel", "J_meV": 0.2}, {"pair": "Mo1–Mo1", "distance_Å": 6.4, "neighbours": 2, "spins": "parallel", "J_meV": -0.28}, {"pair": "Mo1–Mo2", "distance_Å": 4.88, "neighbours": 1, "spins": "opposed", "J_meV": -3.05}, {"pair": "Mo1–Mo2", "distance_Å": 4.93, "neighbours": 1, "spins": "opposed", "J_meV": -2.11}, {"pair": "Mo1–Mo2", "distance_Å": 5.4, "neighbours": 1, "spins": "opposed", "J_meV": 0.03}, {"pair": "Mo1–Mo2", "distance_Å": 6.23, "neighbours": 1, "spins": "opposed", "J_meV": 0.04}, {"pair": "Mo1–Mo2", "distance_Å": 7.37, "neighbours": 1, "spins": "opposed", "J_meV": 0.01}, {"pair": "Mo2–Mo2", "distance_Å": 5.31, "neighbours": 1, "spins": "parallel", "J_meV": 0.17}, {"pair": "Mo2–Mo2", "distance_Å": 5.43, "neighbours": 1, "spins": "parallel", "J_meV": 0.03}, {"pair": "Mo2–Mo2", "distance_Å": 6.4, "neighbours": 2, "spins": "parallel", "J_meV": -0.24}]}, "ground_state": {"method": "r²SCAN+U", "program": "dft", "energy_above_hull_meV_per_atom": 0, "magnetic_order": "ferrimagnetic"}, "notes_on_the_results": {"notes": ["They are fitted to E = −Σ J e·e over pairs of unit vectors, so a positive J favours parallel spins. There are 16 couplings, out to 7.4 Å, which take in those of longer bonds. Of the couplings, 5 are too small to tell from none, and taken as none. The fit misses the energies by 0.01 meV per spin, where those energies span 5.6 meV per spin.", "All of one atom's couplings add up to: Mo1 +5.27, Mo2 +4.79 meV. In such a sum each counts as positive where it favours this order. In the model, parallel spins lie 5.1 meV per spin above this order, with the structure held.", "In the model this order is stable against every small turn, so no spiral, canting or other order lies lower.", "The magnons are from linear spin-wave theory without anisotropy, and long waves travel at 4.0 km/s in the fastest direction and 0.89 in the slowest.", "The remaining notes are on the crystal's structure and ground state.", "Its opposed Mo moments are equal, as in an antiferromagnet, and it counts as ferrimagnetic only because no symmetry relates their sites."]}, "run_times": {"this_property": ["r²SCAN+U single point, 24 runs (spin-polarised): from 32 s (76 atoms, 12 k-points) to 2.2 min (152 atoms, 8 k-points) on 16 vCPUs (AMD EPYC), summing to 29 min.", "UppASD, classical Heisenberg Monte Carlo temperature scan with the model's ground state and spin waves (8 spins and 40 couplings per cell, supercells of some thousands of spins): 32 s on 16 vCPUs (AMD EPYC).", "Together these used 7.8 vCPU-hours."]}}